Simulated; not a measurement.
{"formula": "Ag2SnSe3", "space_group": "Imm2", "property": "point defect", "of": {"defect": "Se vacancy", "site": ["Se", "4d", 0, 0.1679, 0.2512]}, "method": {"name": "HSE06 supercell at one k-point, with the atoms held where r²SCAN+rVV10 left them after a search in PBEsol, and corrected for its size", "program": "VASP 6.6.1, with our DFT code for the band gap and the permittivities, and pydefect 0.10.1 for the correction", "known_error": "Seven anion vacancies' levels were 0.5 eV from measured ones on average; those tests had no host whose gap r²SCAN closes."}, "notes": ["VASP then ran HSE06 on one of the defect's structures and on the perfect cell, with the atoms held. Those are the states that were stable in r²SCAN or might become so, and the hybrid hasn't tested any other charge. The valence-band top is the perfect cell's highest level, moved by r²SCAN's step from its k-point to the true top, and the gap of 0.1 eV is HSE06's by our DFT code.", "The values leave out spin–orbit coupling.", "The remaining notes are on the crystal's structure and ground state.", "r²SCAN+rVV10 puts Cu's and Ag's filled d levels too high, so such a compound's gap is typically 0.6 to 1.1 eV too narrow, and can close."], "caution": "Some of these results are doubtful; see the notes after them.", "values": {"host_band_gap_eV": 0.11, "stable_charges": [0], "further_charges_may_be_stable": true, "transition_levels": []}, "structure": {"cell": {"a": 4.216, "b": 12.638, "c": 6.156}, "sites": [["Ag", "4d", 0, 0.3357, 0], ["Sn", "2a", 0, 0, 0.0338], ["Se", "2b", 0, 0.5, 0.2707], ["Se", "4d", 0, 0.1679, 0.2512]], "relaxed_in": "r²SCAN+rVV10", "starting_structure": "a calculated one from the Open Quantum Materials Database"}, "ground_state": {"method": "r²SCAN+rVV10", "program": "our DFT code", "energy_above_hull_meV_per_atom": 34, "magnetic_order": "none"}, "notes_on_the_results": {"notes": ["Charges from +2 to 0 were calculated, in a supercell of 48 atoms whose images lie 10.4 Å apart. There, at one mean-value k-point, away from Γ, VASP relaxed seven defect structures with PBEsol, and then, with r²SCAN+rVV10, the best at each charge that the defect held. A relaxation stops, often at its first step in the second functional, once it is predicted to gain under 4 meV more in the first or 8 meV in the second, and that gain is counted. One that runs out of steps may have up to 50 meV left. The size correction (after Kumagai and Oba) uses a static permittivity of 10.0 to 13.0 by axis, from our DFT code's perturbation theory with r²SCAN. That functional gives this crystal next to no gap, so the permittivity is a rough one, from a coarse k-mesh that avoids the points of high symmetry, and with the response to a field in HSE06. Of two sites it is on the one that is lowest at a charge of +2, by 0.68 eV in PBEsol. Its other charges were started only there, and on another site its levels may differ.", "The defect is neutral at every Fermi level, with no level found in the gap. No positive state was found to be stable in the gap. No negative state was found to be stable in the gap.", "Counting from the valence-band top, the study from r²SCAN+rVV10's energies, in the same gap, has no level in the gap.", "At a charge of 0, its nearest Sn (at first 2.51 Å away) moves about 0.6 Å inwards, and its 3 nearest Ag (at first 2.61 Å away) move about 0.7 Å outwards.", "No run was made at a negative charge, since the search stops where PBEsol shows no level of the defect's own for more electrons, so such a state isn't ruled out.", "In r²SCAN+rVV10 the crystal's bands meet or nearly do, so its step to the valence-band top is rough.", "The remaining notes are on the crystal's structure and ground state.", "Another structure of this formula, one built by analogy in space group Cc, lies 16 meV per atom below the crystal."]}, "run_times": {"this_property": ["Our DFT code, r²SCAN single point, 2 runs (6 atoms): 8 s (72 k-points) and 24 s (540 k-points) on 4 vCPUs (AMD EPYC).", "Our DFT code, r²SCAN single point with band energies, 2 runs (6 atoms, 320 k-points): 13 s (bands at 210 k-points) and 27 s (bands at 711 k-points) on 16 vCPUs (AMD EPYC).", "Our DFT code, r²SCAN single point with band energies, 3 runs (6 atoms): from 12 s (135 k-points, bands at 4 k-points) to 23 s (320 k-points, bands at 36 k-points) on 4 vCPUs (AMD EPYC), summing to 56 s.", "Our DFT code, HSE06 single point with band energies, 3 runs (6 atoms, 135 k-points): from 2.1 min (bands at 5 k-points) to 2.4 min (bands at 7 k-points) on 16 vCPUs (AMD EPYC), summing to 6.8 min.", "Our DFT code, HSE06 single point (6 atoms, 135 k-points): 65 s on 16 vCPUs (AMD EPYC).", "Our DFT code, r²SCAN DFPT permittivity and Born charges with their ground state, stopped by an error (6 atoms, 48 k-points): 80 s on 16 vCPUs (AMD EPYC).", "Our DFT code, HSE06 DFPT permittivity and Born charges with their ground state (6 atoms, 48 k-points): 24 min on 16 vCPUs (AMD EPYC).", "Our DFT code, r²SCAN DFPT Γ-point phonons with their ground state (6 atoms, 48 k-points): 8.5 min on 4 vCPUs (AMD EPYC).", "pydefect, finite-size charge corrections, 4 runs: 2 to 3 s each on 4 vCPUs (AMD EPYC), summing to 10 s.", "Its runs, timed or not, include those on the perfect crystal, and the semilocal search for the defect's structures."]}}